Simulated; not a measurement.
{"formula": "Ta2Nb9", "space_group": "C2/m", "property": "electric field gradients and quadrupole couplings", "method": {"name": "r²SCAN", "program": "dft", "known_error": "In our tests on 74 crystals, 83 quadrupole couplings of various elements lay typically 10% from the measured ones, and within 25% four times in five, though small ones can be far off."}, "notes": ["The gradients are for atoms at rest. Vzz is the tensor's principal value of largest size. A coupling is the size of eQVzz/h, for the isotope's tabulated quadrupole moment Q (Stone, IAEA, INDC(NDS)-0833, 2021). A site's number counts its element's sites in the structure's order.", "Spin–orbit coupling is left out, which can move the gradients at and beside Ta. In our tests it moved some heavy elements' by next to nothing, and Bi's in Bi₂Se₃ by over half."], "caution": "Some of these results are doubtful; see the notes after them.", "values": {"sites": {"Ta": {"Vzz_1e21_V_per_m2": 1.54, "asymmetry": 0.72, "isotope": "181Ta", "quadrupole_coupling_size_MHz": 118, "highest_NQR_line_MHz": 23.8}, "Nb1": {"Vzz_1e21_V_per_m2": -1.16, "asymmetry": 0.28, "Vzz_axis": "at 64° to its shortest bond (to Nb)", "isotope": "93Nb", "quadrupole_coupling_size_MHz": 8.96, "highest_NQR_line_MHz": 1.48}, "Nb2": {"Vzz_1e21_V_per_m2": 1.33, "asymmetry": 0.26, "Vzz_axis": "towards a neighbouring Nb", "isotope": "93Nb", "quadrupole_coupling_size_MHz": 10.3, "highest_NQR_line_MHz": 1.7}, "Nb3": {"Vzz_1e21_V_per_m2": 0.8, "asymmetry": 0.5, "Vzz_axis": "at 31° to its shortest bond (to Nb)", "isotope": "93Nb", "quadrupole_coupling_size_MHz": 6.19, "highest_NQR_line_MHz": 1.01}, "Nb4": {"Vzz_1e21_V_per_m2": 1.05, "asymmetry": 0.15, "Vzz_axis": "towards a neighbouring Nb", "isotope": "93Nb", "quadrupole_coupling_size_MHz": 8.13, "highest_NQR_line_MHz": 1.35}, "Nb5": {"Vzz_1e21_V_per_m2": -1.26, "asymmetry": 0.67, "Vzz_axis": "at 89° to its shortest bond (to Nb)", "isotope": "93Nb", "quadrupole_coupling_size_MHz": 9.75, "highest_NQR_line_MHz": 1.56}}}, "structure": {"cell": {"a": 13.621, "b": 4.685, "c": 7.17, "beta": 119.93}, "sites": [["Ta", "4i", 0.2717, 0, 0.3653], ["Nb", "2a", 0, 0, 0], ["Nb", "4i", 0.0906, 0, 0.4547], ["Nb", "4i", 0.1826, 0, 0.9057], ["Nb", "4i", 0.3647, 0, 0.8214], ["Nb", "4i", 0.4556, 0, 0.2749]], "relaxed_in": "r²SCAN", "starting_structure": "a guess, made by putting other elements into another crystal's structure, and relaxing or resizing it with learned potentials"}, "ground_state": {"method": "r²SCAN", "program": "dft", "energy_above_hull_meV_per_atom": 2, "magnetic_order": "none"}, "notes_on_the_results": {"notes": ["At Nb1, a coarser mesh of k-points changes the gradient by 7%.", "At Nb2, a coarser mesh of k-points changes the gradient by 9%.", "At Nb3, a coarser mesh of k-points changes the gradient by 9%.", "At Nb4, a coarser mesh of k-points changes the gradient by 12%.", "At Nb5, a coarser mesh of k-points changes the gradient by 8%.", "By Löwdin's projections, Nb1's d orbitals hold 4.35 electrons, and dxy + dx²−y² − (dxz + dyz)/2 − dz² is +0.03, with z along the axis of Vzz; Nb2's d orbitals hold 4.38 electrons, and dxy + dx²−y² − (dxz + dyz)/2 − dz² is −0.01, with z along the axis of Vzz; Nb5's d orbitals hold 4.36 electrons, and dxy + dx²−y² − (dxz + dyz)/2 − dz² is +0.02, with z along the axis of Vzz. These counts move charge from anions to cations, so they compare only between sites with like neighbours, and to about 0.03 electron. A positive imbalance makes Vzz more positive, but uneven p orbitals, which aren't counted, often outweigh it.", "At Ta, a coarser mesh of k-points may change the gradient by up to a quarter, or by 0.04 × 10²¹ V/m² where it is small."]}, "run_times": {"this_property": ["r²SCAN single point with electric field gradients, 2 runs (11 atoms): 14 s (525 k-points) and 22 s (960 k-points) on 16 vCPUs.", "r²SCAN single point (11 atoms, 525 k-points): 16 s on 16 vCPUs (AMD EPYC).", "Together these used 14 vCPU-minutes."]}}